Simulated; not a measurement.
{"formula": "Pd5CuP", "space_group": "P4/mmm", "property": "relaxed structure and formation energy", "method": {"name": "r²SCAN", "program": "dft", "known_error": "On alloys and other crystals with few anions or none in our tests, it missed measured formation enthalpies by 0.05 eV per atom and volumes by 1.5% on average. Its competing phases and elements may have used any of our builds. Put on one zero, their energies agreed within 0.13 meV per atom in nine of ten, but about one magnetic run in fifty ended in another state."}, "notes": ["A learned potential took the relaxation's first steps, and DFT finished it. No distortion of lower symmetry was looked for, except any that an order of spins or orbitals brings, so the crystal may be unstable against one.", "The hull is built from a list of measured and predicted phases of these elements, in the same method. Most of those were relaxed by a learned potential and then loosely by DFT, which in a few left the potential's cell as it was.", "In our tests the cohesive energies of 22 transition metals missed by 0.4 eV per atom on average, and a compound carries its elements' errors in proportion.", "The states at the Fermi level are averaged over about 0.1 eV.", "A label such as Pd1 counts that element's sites, in the structure's order.", "The formation energy is relative to fcc Pd (ferromagnetic in r²SCAN, unlike the real metal; the moments lower that metal by about 10 meV per Pd atom), fcc Cu and black P (measured enthalpies usually start from red P or else from white P, which lies higher).", "Our list of phases has no other structure of this formula, so none was compared."], "structure": {"cell": {"a": 3.89, "c": 6.726}, "sites": [["Pd", "1a", 0, 0, 0], ["Pd", "4i", 0, 0.5, 0.2909], ["Cu", "1c", 0.5, 0.5, 0], ["P", "1b", 0, 0, 0.5]], "relaxed_in": "r²SCAN", "before_relaxation": {"source": "a calculated one, made by putting other elements into a structure from the Materials Project or the Crystallography Open Database and relaxing it with the learned potential PET-OMat", "space_group": "P4/mmm", "cell": {"a": 3.913, "c": 6.795}, "sites": [["Pd", "1a", 0, 0, 0], ["Pd", "4i", 0, 0.5, 0.2918], ["Cu", "1c", 0.5, 0.5, 0], ["P", "1b", 0, 0, 0.5]]}}, "values": {"formation_energy_eV_per_atom": -0.329, "energy_above_hull_meV_per_atom": 11, "cohesive_energy_eV_per_atom": 4.3, "band_gap_eV": 0.0, "states_at_fermi_level_per_eV_per_atom": 0.42, "unenhanced_sommerfeld_coefficient_mJ_per_K2_per_mol_of_atoms": 0.99, "density_g_per_cm3": 10.23, "volume_Å3_per_atom": 14.54, "magnetic_order": "none", "dimensions_of_bonding": 3, "is_polar": false, "nearest_neighbours_Å": {"Pd–P": 2.4, "Pd–Cu": 2.75}, "neighbours": {"Pd1": "4 Cu at 2.75 Å and 8 Pd at 2.76 Å [cuboctahedron]", "Pd2": "2 P at 2.40 Å (108° apart), 7 Pd (4 at 2.75, 2 at 2.76 and 1 at 2.81 Å) and 2 Cu at 2.76 Å", "Cu": "12 Pd (4 at 2.75 and 8 at 2.76 Å) [cuboctahedron]", "P": "8 Pd at 2.40 Å [PPd₈ cube]"}, "shortest_distances_of_other_pairs_Å": {"Cu–Cu": 3.89}, "lowest_mixture_of_other_formulas": [{"formula": "Pd3P", "space_group": "Pnma", "share_of_atoms": 0.381, "formation_energy_eV_per_atom": -0.509, "structure_is_from": "the Materials Project"}, {"formula": "Pd6P", "space_group": "P2_1/c", "share_of_atoms": 0.333, "formation_energy_eV_per_atom": -0.331, "structure_is_from": "the Materials Project"}, {"formula": "PdCu", "space_group": "Pm-3m", "share_of_atoms": 0.286, "formation_energy_eV_per_atom": -0.124, "structure_is_from": "the Materials Project"}], "energy_above_that_mixture_meV_per_atom": 11}, "notes_on_the_results": {"notes": ["The relaxed crystal is itself among the listed phases, one built by analogy.", "No lower state came from starting with parallel or opposed spins."]}, "run_times": {"relaxation_and_ground_state": ["The learned potential PET-MAD, first guess at the structure, which DFT may not use (7 atoms): 26 s on 4 vCPUs (AMD EPYC).", "r²SCAN single point, 12 runs: from 7 s (7 atoms, 400 k-points, light settings) to 25 s (14 atoms, 200 k-points, spin-polarised, light settings) on 4 vCPUs (AMD EPYC), summing to 2.4 min.", "r²SCAN single point (14 atoms, 192 k-points, spin-polarised, light settings): 14 s on 16 vCPUs (Intel Xeon).", "r²SCAN relaxation (7 atoms, 384 k-points, 5 steps): 14 s on 4 vCPUs (AMD EPYC).", "r²SCAN relaxation (7 atoms, 810 k-points, 5 steps): 7 s on 16 vCPUs (AMD EPYC).", "r²SCAN single point with band energies (7 atoms, 392 k-points, bands at 205 k-points): 16 s on 4 vCPUs (AMD EPYC).", "Together these used 19 vCPU-minutes."]}}